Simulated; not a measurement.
{"formula": "Ti5Al2Sn", "space_group": "I4/mmm", "property": "altermagnetism and spin splitting", "method": {"name": "r²SCAN", "program": "The DFT code and BoltzTraP2 26.3.1", "known_error": "Its classing of a given order agreed with a second analysis for all 137 antiferromagnets in our tests, and r²SCAN overstated the largest splitting by 40% in the one metal that we set against photoemission (Yang et al., arXiv:2405.12575)."}, "caution": "The crystal's structure or ground state is in some doubt; see the notes after the results.", "structure": {"cell": {"a": 4.05, "c": 16.57}, "sites": [["Ti", "2a", 0, 0, 0], ["Ti", "8g", 0, 0.5, 0.1311], ["Al", "4e", 0, 0, 0.2489], ["Sn", "2b", 0, 0, 0.5]], "relaxed_in": "r²SCAN", "starting_structure": "a calculated one from the Alexandria database"}, "values": {"is_altermagnet": true, "largest_spin_moment_within_a_sphere_μB": 0.38, "wave_type": "d", "mean_splitting_in_the_top_1_eV_of_filled_states_eV": 0.081, "mean_splitting_in_the_bottom_1_eV_of_empty_states_eV": 0.095, "largest_spin_polarisation_of_a_current_percent": 18, "is_clearly_below_other_sorts_of_order": false, "best_other_order_less_best_altermagnet_meV_per_magnetic_atom": -6.3}, "ground_state": {"method": "r²SCAN", "program": "dft", "energy_above_hull_meV_per_atom": 12, "magnetic_order": "antiferromagnetic", "kind_of_order_is_decided_in_this_method": false}, "notes_on_the_results": {"notes": ["In the calculated order, spins are opposed in all of the Ti2–Ti2 pairs at 2.86 Å and in all at 3.94 Å. An element's sites are numbered as they come in the structure. The real crystal's pattern can be another.", "It is an altermagnet, of d-wave type. No translation or inversion takes one spin's atoms to the other's, but a fourfold rotation does. So the two spins' bands are split, with a sign that changes across two surfaces through Γ. Of the orders that were searched, the best that isn't an altermagnet lies within 4 meV per magnetic atom of it, which is too close to rank. An order that alternates from cell to cell is no altermagnet. For each of the 3 distinct ways to double the cell, the one that is most like this order was also run, with no atom moved from this order's own relaxed structure. The lowest of those, which alternates across the (101) planes, lies 6.3 meV per magnetic atom lower. The energy that is given for the best other order counts the lowest of the doubled cells too.", "The splittings leave out spin–orbit coupling, and are between each band and the same band of the other spin at its k-point. A mean splitting is over a mesh of 1,009 k-points that is skewed to keep off the planes where symmetry allows no splitting. The largest splitting found in the top 1 eV of the filled states is 0.43 eV, between −0.12 and +0.31 eV from the Fermi level, at a point near k = (0.1, 0, 0). Bands are paired in order of energy, which understates a splitting where they cross. By BoltzTraP2, at 300 K and with one relaxation time for both spins, a current is polarised by up to 18%, one way along [0 1 0] and the other way along [1 0 0]. Here k is in the reciprocal axes of the conventional cell.", "The remaining notes are on the crystal's structure and ground state.", "The magnetic order is undecided, since the lowest states are too close to rank with confidence. DFT often gives a metal weak moments that the real one lacks, so this one's may not be real."]}, "run_times": {"this_property": ["r²SCAN single point with band energies (8 atoms, 784 k-points, bands at 504 k-points, spin-polarised): 34 s on 16 vCPUs (AMD EPYC).", "BoltzTraP2, band interpolation and Boltzmann transport for one spin (8 atoms, 7 bands, 282 irreducible k-points): 4 s on 16 vCPUs (AMD EPYC).", "r²SCAN single point, 5 runs (spin-polarised): from 12 s (8 atoms, 576 k-points) to 66 s (16 atoms, 288 k-points) on 16 vCPUs (AMD EPYC), summing to 2.5 min.", "Together these used 50 vCPU-minutes."]}}